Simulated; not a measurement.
{"material": "monolayer MoSe₂ on NiAl(110)", "family": "contacts to monolayer semiconductors", "design": {"channel": "MoSe2", "contact": "NiAl", "face": null}, "system": "monolayer MoSe₂ on NiAl(110)", "channel": "MoSe₂", "contact": "NiAl", "contact_structure": "B2", "contact_face": "(110)", "method": "One unstrained sheet on a slab of the contact, relaxed in r²SCAN+rVV10 by our DFT code, with 0.1 eV of Gaussian smearing, from a structure that the learned potential PET-MAD had chosen and relaxed. The free sheet's HSE06 band edges, with spin–orbit shifts from r²SCAN in VASP, are placed by the electrostatic potential at the sheet's innermost atoms. The values are the cells' weighted mean.", "check_against_measurements": {"summary": "Against published spectra of 18 monolayers on clean conductors (such as those of Bruix et al.), hole barriers were 0.20 eV off (root mean square, and 0.64 at worst), and the change from one channel to another 0.13 eV off, while three monolayer transistors' electron barriers (Xing et al. and Liu et al.) were 0.16 to 0.63 eV under the calculated ones. The change from one contact to another is much less sure: in those spectra it was 0.23 eV off, no better than predicting no change (0.20), and in devices, mostly of thicker flakes that were calculated as one sheet, it was 0.34 eV off against 0.42, a gain that rests on one laboratory's series, with only 5 of 14 large calculated changes measured at half their size or more. One more measured contact gave no result, as its relaxation didn't settle. A later comparison, with one spectrum each of MoSSe, WSSe, PtTe₂, phosphorene, arsenene and PbI₂ (such as that of Sakano et al.), was worse: their hole barriers were 0.38 eV off (0.73 for phosphorene), and a change of channel 0.41 eV, against 0.73 for predicting none. Beyond those, only the dichalcogenides of Mo and W, PtSe₂, InSe and GaSe were compared. The other properties, the metallic compounds and most of the other contacts weren't.", "properties": {"electron barrier": {"bar": "missed, with an error of 0.23 eV in a change of contact in spectra, against 0.20 for predicting no change, though it met the bar in devices and, over all the spectra, for a change of channel", "least_change_taken_as_resolved": "0.45 eV"}, "hole barrier": {"bar": "missed, with an error of 0.23 eV in a change of contact in spectra, against 0.20 for predicting no change, though it met the bar in devices and, over all the spectra, for a change of channel", "least_change_taken_as_resolved": "0.45 eV"}}, "failed": {"a barrier's change between two contacts, against spectra": "an error in a change of 0.23 eV, against a bar of 0.40 and 0.20 for predicting no change, though it beat that against devices"}}, "limits": "This is an ideal, clean and static contact to an undoped sheet, unlike a metal that is evaporated straight onto one. The free sheet's edges are moved rigidly, which leaves out the contact's screening of the gap and the mixing of their states. Barriers read from transistors can be far lower. Only pure Fe, Co and Ni have spin, and no charge density wave is looked for. The sheet can shift one thin slab's work function by up to about 0.3 eV.", "caution": "Some of these results are doubtful; see the notes after them.", "definitions": "The electron barrier is the sheet's conduction edge less the Fermi level, and the hole barrier the Fermi level less its valence edge. The spacing is between the two facing planes of atoms. The work of separation parts the two without letting either relax.", "free_sheet": {"structure": "2H", "lattice_A": [3.304, 3.304], "ionisation_energy_eV": 5.622, "electron_affinity_eV": 3.817}, "values": {"electron_barrier_eV": 0.678, "hole_barrier_eV": 1.128, "work_function_of_slab_underside_eV": 4.901, "vacuum_level_change_on_adding_sheet_eV": -0.423, "rigid_work_of_separation_J_per_m2": 0.743, "spacing_between_outer_planes_A": 2.485}, "cells": [{"contact_thickness": "5 planes", "contact_strains": [0.0221, 0.0014], "area_A2": 47.26, "weight": 0.5, "values": {"electron_barrier_eV": 0.671, "hole_barrier_eV": 1.134, "work_function_of_slab_underside_eV": 4.894, "vacuum_level_change_on_adding_sheet_eV": -0.423, "rigid_work_of_separation_J_per_m2": 0.761, "spacing_between_outer_planes_A": 2.493}, "largest_force_eV_per_A": 0.029, "structure_from_learned_potential": {"cell_A": [[0.0, 5.722, 0.0], [-8.259, -2.861, 0.0], [0.0, 0.0, 28.032]], "symbols": ["Mo", "Se", "Se", "Mo", "Se", "Se", "Mo", "Se", "Se", "Mo", "Se", "Se", "Mo", "Se", "Se", "Al", "Al", "Al", "Al", "Ni", "Ni", "Ni", "Ni", "Al", "Al", "Al", "Al", "Ni", "Ni", "Ni", "Ni", "Al", "Al", "Al", "Al", "Ni", "Ni", "Ni", "Ni", "Al", "Al", "Al", "Al", "Ni", "Ni", "Ni", "Ni", "Al", "Al", "Al", "Al", "Ni", "Ni", "Ni", "Ni"], "positions_A": [[-12.393, 2.442, 19.339], [-12.393, 4.357, 21.013], [-12.392, 4.392, 17.75], [-9.087, 2.453, 19.363], [-9.091, 4.364, 21.031], [-9.114, 4.361, 17.721], [-10.735, 5.338, 19.369], [-10.746, 7.235, 21.03], [-10.708, 7.219, 17.669], [-5.792, 2.476, 19.369], [-5.781, 4.374, 21.031], [-5.817, 4.357, 17.67], [-7.44, 5.313, 19.364], [-7.437, 7.225, 21.032], [-7.409, 7.221, 17.724], [0.011, 0.002, 15.07], [-4.125, 0.028, 15.067], [-0.005, 2.862, 15.072], [-4.127, 2.833, 15.089], [-2.014, 1.418, 15.055], [-6.238, 1.418, 15.055], [-2.114, 4.297, 15.206], [-6.138, -1.424, 15.205], [-6.194, 2.861, 13.135], [-2.065, 0.0, 13.135], [-6.194, 0.0, 13.135], [-2.065, 2.861, 13.135], [0.0, 1.43, 13.072], [-4.13, 1.43, 13.072], [0.0, 4.292, 13.072], [-4.13, -1.43, 13.072], [-4.13, 2.861, 11.079], [0.0, 0.0, 11.079], [-4.13, 0.0, 11.079], [0.0, 2.861, 11.079], [-6.194, -1.43, 11.089], [-2.065, 1.43, 11.089], [-6.194, 1.43, 11.089], [-2.065, 4.292, 11.089], [-2.065, 2.861, 9.053], [-6.194, 2.861, 9.053], [-2.065, 0.0, 9.053], [-6.194, 0.0, 9.053], [-4.13, -1.43, 9.1], [0.0, 1.43, 9.1], [-4.13, 1.43, 9.1], [0.0, 4.292, 9.1], [-8.259, 0.0, 7.0], [-4.13, 2.861, 7.0], [-8.259, 2.861, 7.0], [-4.13, 0.0, 7.0], [-2.065, 4.292, 7.128], [-6.194, -1.43, 7.128], [-2.065, 1.43, 7.128], [-6.194, 1.43, 7.128]]}, "structure_after_dft": {"cell_A": [[0.0, 5.722, 0.0], [-8.259, -2.861, 0.0], [0.0, 0.0, 28.032]], "symbols": ["Mo", "Se", "Se", "Mo", "Se", "Se", "Mo", "Se", "Se", "Mo", "Se", "Se", "Mo", "Se", "Se", "Al", "Al", "Al", "Al", "Ni", "Ni", "Ni", "Ni", "Al", "Al", "Al", "Al", "Ni", "Ni", "Ni", "Ni", "Al", "Al", "Al", "Al", "Ni", "Ni", "Ni", "Ni", "Al", "Al", "Al", "Al", "Ni", "Ni", "Ni", "Ni", "Al", "Al", "Al", "Al", "Ni", "Ni", "Ni", "Ni"], "positions_A": [[-12.38, 2.534, 19.267], [-12.378, 4.445, 20.945], [-12.379, 4.499, 17.642], [-9.068, 2.548, 19.291], [-9.073, 4.454, 20.956], [-9.121, 4.464, 17.611], [-10.718, 5.427, 19.309], [-10.727, 7.335, 20.948], [-10.687, 7.303, 17.596], [-5.779, 2.567, 19.311], [-5.769, 4.474, 20.95], [-5.814, 4.442, 17.597], [-7.428, 5.41, 19.294], [-7.425, 7.318, 20.957], [-7.372, 7.323, 17.61], [0.004, -0.005, 15.079], [-4.134, 0.029, 15.069], [-0.016, 2.855, 15.075], [-4.132, 2.823, 15.101], [-2.012, 1.413, 15.09], [-6.262, 1.41, 15.1], [-2.132, 4.305, 15.218], [-6.133, -1.417, 15.216], [-6.194, 2.861, 13.158], [-2.065, 0.0, 13.158], [-6.194, 0.0, 13.158], [-2.065, 2.861, 13.158], [0.0, 1.43, 13.1], [-4.13, 1.43, 13.1], [0.0, 4.292, 13.1], [-4.13, -1.43, 13.1], [-4.13, 2.861, 11.116], [0.0, 0.0, 11.116], [-4.13, 0.0, 11.116], [0.0, 2.861, 11.116], [-6.194, -1.43, 11.124], [-2.065, 1.43, 11.124], [-6.194, 1.43, 11.124], [-2.065, 4.292, 11.124], [-2.065, 2.861, 9.106], [-6.194, 2.861, 9.106], [-2.065, 0.0, 9.106], [-6.194, 0.0, 9.106], [-4.13, -1.43, 9.13], [0.0, 1.43, 9.13], [-4.13, 1.43, 9.13], [0.0, 4.292, 9.13], [-8.259, 0.0, 7.033], [-4.13, 2.861, 7.033], [-8.259, 2.861, 7.033], [-4.13, 0.0, 7.033], [-2.065, 4.292, 7.199], [-6.194, -1.43, 7.199], [-2.065, 1.43, 7.199], [-6.194, 1.43, 7.199]]}}, {"contact_thickness": "6 planes", "contact_strains": [0.0221, 0.0014], "area_A2": 47.26, "weight": 0.5, "values": {"electron_barrier_eV": 0.684, "hole_barrier_eV": 1.121, "work_function_of_slab_underside_eV": 4.907, "vacuum_level_change_on_adding_sheet_eV": -0.424, "rigid_work_of_separation_J_per_m2": 0.726, "spacing_between_outer_planes_A": 2.477}, "largest_force_eV_per_A": 0.022, "structure_from_learned_potential": {"cell_A": [[0.0, 5.722, 0.0], [-8.259, -2.861, 0.0], [0.0, 0.0, 30.056]], "symbols": ["Mo", "Se", "Se", "Mo", "Se", "Se", "Mo", "Se", "Se", "Mo", "Se", "Se", "Mo", "Se", "Se", "Al", "Al", "Al", "Al", "Ni", "Ni", "Ni", "Ni", "Al", "Al", "Al", "Al", "Ni", "Ni", "Ni", "Ni", "Al", "Al", "Al", "Al", "Ni", "Ni", "Ni", "Ni", "Al", "Al", "Al", "Al", "Ni", "Ni", "Ni", "Ni", "Al", "Al", "Al", "Al", "Ni", "Ni", "Ni", "Ni", "Al", "Al", "Al", "Al", "Ni", "Ni", "Ni", "Ni"], "positions_A": [[-6.616, 5.337, 21.394], [-6.628, 7.234, 23.055], [-6.589, 7.218, 19.694], [-3.322, 5.312, 21.387], [-3.319, 7.224, 23.055], [-3.291, 7.221, 19.749], [-4.969, 8.175, 21.388], [-4.972, 10.085, 23.056], [-4.996, 10.082, 19.745], [-0.015, 5.302, 21.363], [-0.016, 7.217, 23.038], [-0.014, 7.252, 19.774], [-1.673, 8.198, 21.393], [-1.663, 10.095, 23.056], [-1.698, 10.079, 19.694], [0.004, 0.028, 17.089], [-4.134, 0.002, 17.093], [0.002, 2.833, 17.11], [-4.118, 2.863, 17.092], [-2.107, 1.418, 17.075], [-6.245, 1.435, 17.226], [-2.01, 4.298, 17.23], [-6.143, -1.443, 17.078], [-6.194, 2.861, 15.159], [-2.065, 0.0, 15.159], [-6.194, 0.0, 15.159], [-2.065, 2.861, 15.159], [0.0, 1.43, 15.093], [-4.13, 1.43, 15.093], [0.0, 4.292, 15.093], [-4.13, -1.43, 15.093], [-4.13, 2.861, 13.096], [0.0, 0.0, 13.096], [-4.13, 0.0, 13.096], [0.0, 2.861, 13.096], [-6.194, -1.43, 13.12], [-2.065, 1.43, 13.12], [-6.194, 1.43, 13.12], [-2.065, 4.292, 13.12], [-2.065, 2.861, 11.092], [-6.194, 2.861, 11.092], [-2.065, 0.0, 11.092], [-6.194, 0.0, 11.092], [-4.13, -1.43, 11.073], [0.0, 1.43, 11.073], [-4.13, 1.43, 11.073], [0.0, 4.292, 11.073], [-8.259, 0.0, 9.046], [-4.13, 2.861, 9.046], [-8.259, 2.861, 9.046], [-4.13, 0.0, 9.046], [-2.065, 4.292, 9.103], [-6.194, -1.43, 9.103], [-2.065, 1.43, 9.103], [-6.194, 1.43, 9.103], [-6.194, 0.0, 7.0], [-2.065, 2.861, 7.0], [-6.194, 2.861, 7.0], [-2.065, 0.0, 7.0], [0.0, 4.292, 7.124], [-4.13, -1.43, 7.124], [0.0, 1.43, 7.124], [-4.13, 1.43, 7.124]]}, "structure_after_dft": {"cell_A": [[0.0, 5.722, 0.0], [-8.259, -2.861, 0.0], [0.0, 0.0, 30.056]], "symbols": ["Mo", "Se", "Se", "Mo", "Se", "Se", "Mo", "Se", "Se", "Mo", "Se", "Se", "Mo", "Se", "Se", "Al", "Al", "Al", "Al", "Ni", "Ni", "Ni", "Ni", "Al", "Al", "Al", "Al", "Ni", "Ni", "Ni", "Ni", "Al", "Al", "Al", "Al", "Ni", "Ni", "Ni", "Ni", "Al", "Al", "Al", "Al", "Ni", "Ni", "Ni", "Ni", "Al", "Al", "Al", "Al", "Ni", "Ni", "Ni", "Ni", "Al", "Al", "Al", "Al", "Ni", "Ni", "Ni", "Ni"], "positions_A": [[-6.662, 5.431, 21.306], [-6.677, 7.333, 22.95], [-6.627, 7.302, 19.593], [-3.375, 5.403, 21.284], [-3.372, 7.312, 22.948], [-3.33, 7.327, 19.606], [-5.023, 8.269, 21.293], [-5.019, 10.178, 22.952], [-5.077, 10.178, 19.6], [-0.065, 5.388, 21.262], [-0.067, 7.305, 22.933], [-0.068, 7.362, 19.631], [-1.729, 8.293, 21.303], [-1.717, 10.195, 22.944], [-1.754, 10.163, 19.591], [-0.0, 0.031, 17.092], [-4.14, 0.002, 17.091], [-0.001, 2.822, 17.124], [-4.117, 2.851, 17.1], [-2.119, 1.408, 17.082], [-6.268, 1.443, 17.205], [-2.009, 4.306, 17.21], [-6.118, -1.448, 17.11], [-6.194, 2.861, 15.168], [-2.065, 0.0, 15.168], [-6.194, 0.0, 15.168], [-2.065, 2.861, 15.168], [0.0, 1.43, 15.131], [-4.13, 1.43, 15.131], [0.0, 4.292, 15.131], [-4.13, -1.43, 15.131], [-4.13, 2.861, 13.133], [0.0, 0.0, 13.133], [-4.13, 0.0, 13.133], [0.0, 2.861, 13.133], [-6.194, -1.43, 13.15], [-2.065, 1.43, 13.15], [-6.194, 1.43, 13.15], [-2.065, 4.292, 13.15], [-2.065, 2.861, 11.132], [-6.194, 2.861, 11.132], [-2.065, 0.0, 11.132], [-6.194, 0.0, 11.132], [-4.13, -1.43, 11.118], [0.0, 1.43, 11.118], [-4.13, 1.43, 11.118], [0.0, 4.292, 11.118], [-8.259, 0.0, 9.11], [-4.13, 2.861, 9.11], [-8.259, 2.861, 9.11], [-4.13, 0.0, 9.11], [-2.065, 4.292, 9.136], [-6.194, -1.43, 9.136], [-2.065, 1.43, 9.136], [-6.194, 1.43, 9.136], [-6.194, 0.0, 7.038], [-2.065, 2.861, 7.038], [-6.194, 2.861, 7.038], [-2.065, 0.0, 7.038], [0.0, 4.292, 7.207], [-4.13, -1.43, 7.207], [0.0, 1.43, 7.207], [-4.13, 1.43, 7.207]]}}], "notes_on_the_results": {"notes": ["some of the sheet's atoms lie about a bond's length from the contact's, so mixed states may lie in its gap"]}, "run_times": ["starting structure from the learned potential PET-MAD, 2 runs (55 to 63 atoms): 35 to 41 s each on 16 vCPUs (AMD EPYC).", "r²SCAN+rVV10 relaxation in our DFT code, 2 runs (55 to 63 atoms): 193 to 342 s each on 16 vCPUs (AMD EPYC).", "r²SCAN+rVV10 single point in our DFT code, 2 runs (55 to 63 atoms): 136 to 313 s each on 16 vCPUs (AMD EPYC, Intel Xeon).", "r²SCAN+rVV10 single points on the whole and its two parts in our DFT code, 2 runs (55 to 63 atoms): 112 to 143 s each on 16 vCPUs (AMD EPYC)."]}